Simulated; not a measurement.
{"formula": "Zr4PdGa", "space_group": "I422", "property": "Bader charges", "method": {"name": "r²SCAN, with Bader's analysis of the density", "program": "our DFT code", "known_error": "In our tests on over 100 crystals, our DFT code's and VASP's mean charges of an element differed by 0.01 e in the median, and by about 0.3 e at most, in perchlorates, where our DFT code's match a calculation with all the electrons."}, "notes": ["A Bader charge is not an oxidation state: in a salt it's usually smaller, and in an alloy it also counts how the atoms share the space.", "Our own script averages the atoms' charges, and gives any maximum of the density on a bond between two like atoms of a non-metal or metalloid to those atoms.", "Electrons between the atoms, as in an electride, count as an atom's unless the density has a maximum there."], "values": {"mean_charges_e": {"Zr": 0.76, "Pd": -1.67, "Ga": -1.37}, "mean_basin_volumes_Å3": {"Zr": 19.3, "Pd": 22.9, "Ga": 21.2}}, "structure": {"cell": {"a": 6.762, "c": 5.306}, "sites": [["Zr", "8j", 0.1556, 0.6556, 0.25], ["Pd", "2a", 0, 0, 0], ["Ga", "2b", 0, 0, 0.5]], "relaxed_in": "r²SCAN", "starting_structure": "a calculated one from the Alexandria database"}, "ground_state": {"method": "r²SCAN", "program": "our DFT code", "energy_above_hull_meV_per_atom": 23, "magnetic_order": "none"}, "run_times": {"this_property": ["Our DFT code, r²SCAN single point with Bader charges (6 atoms, 9×9×9 k-mesh): 25 s on 4 vCPUs (AMD EPYC)."]}}